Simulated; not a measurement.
{"formula": "NbCuSi2", "space_group": "P4/nmm", "property": "orbital make-up of the electronic states", "method": {"name": "r²SCAN, with Löwdin's projections of the states", "program": "our DFT code", "known_error": "In our tests on 61 crystals, our DFT code and VASP agreed within 0.05 eV on a centre and 1 point on a share nine times in ten, but another choice of orbitals often changes a share by 10 to 60% of itself, and typically moves a centre by 0.1 eV, or by 0.3 for an early metal's d and 0.7 for a metal's p."}, "notes": ["Our DFT code projects the states on free atoms' orbitals, made orthogonal by Löwdin's method, and our own script averages over energy, so counts and shares are approximate.", "A shell's centre is the mean energy of the middle 80% of its filled states, over all its element's atoms, and its marks are the means around their 10% and 90% points. Its count includes its share of the bonds, so a formally empty shell has one too.", "Energies are from the Fermi level, and states are counted down to −12 eV, or −17 for Nb 4d and Si 3p. A shell may have gaps between its marks, so its centre is a mean and needn't be a level. Weight in a distant band can pull a mark far out, and the centre too.", "Densities of states are of both spins, and are converged to about 5%, except beside narrow peaks and in dips. Those at the Fermi level are averaged over about 0.1 eV, so beside a steep edge they take in its tail.", "The rest of the states lies in shells that aren't named, such as most elements' outer s, or in no orbital, as between the atoms. Most metals' empty p shells aren't projected on, so their neighbours' counts and shares take in part of that weight."], "structure": {"origin_choice": 2, "cell": {"a": 3.575, "c": 8.738}, "sites": [["Nb", "2c", 0.25, 0.25, 0.2736], ["Cu", "2a", 0.75, 0.25, 0], ["Si", "2b", 0.75, 0.25, 0.5], ["Si", "2c", 0.25, 0.25, 0.8171]], "relaxed_in": "r²SCAN", "starting_structure": "a calculated one from the Alexandria database"}, "values": {"filled_shells": {"Nb 4d": {"electrons_per_atom": 4.7, "centre_eV": -3.01, "lower_mark_eV": -7.4, "upper_mark_eV": -0.8}, "Cu 3d": {"electrons_per_atom": 9.7, "centre_eV": -4.15, "lower_mark_eV": -5.5, "upper_mark_eV": -2.6}, "Si 3p": {"electrons_per_atom": 2.8, "centre_eV": -4.28, "lower_mark_eV": -8.4, "upper_mark_eV": -1.7}}, "states_at_the_fermi_level_per_eV_per_atom": 0.15, "mean_states_per_eV_per_atom_in_ranges_from_the_fermi_level": {"−1.5 to 0 eV": 0.32, "−0.3 to 0 eV": 0.19, "0 to 0.3 eV": 0.13, "0 to 1.5 eV": 0.29}, "shares_at_the_fermi_level_percent": {"Nb 4d": 76, "Si 3p": 13, "Cu 3d": 4, "the rest": 6}, "states_at_the_fermi_level_per_eV_per_atom_of_its_element": {"Nb 4d": 0.46, "Cu 3d": 0.027, "Si 3p": 0.041}}, "ground_state": {"method": "r²SCAN", "program": "our DFT code", "energy_above_hull_meV_per_atom": 0, "magnetic_order": "none"}, "notes_on_the_results": {"notes": ["Within 1.5 eV of the Fermi level the density of states, per eV and atom and averaged over about 0.1 eV, is highest (0.66) at −1.25 eV. Within 1.5 eV of the Fermi level it is lowest (0.12) at +0.20 eV."]}, "run_times": {"this_property": ["Our DFT code, r²SCAN single point with density of states (8 atoms, 400 k-points, 2,592-point k-mesh for the density of states): 46 s on 4 vCPUs (Intel Xeon)."]}}